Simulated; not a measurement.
{"subject": "A step of wet etching: the V–O bond of VO(OH)₂–OVO(OH)₂, attacked in water by F⁻, with 3 further water molecules", "context": "The cluster is a free molecule that stands for one site of V₂O₅, with no lattice to hold it. A metal starts with at most four neighbours here, fewer than it has in many solids, and so may react far more easily than its film. Its levels include its uptake of water, which is taken to be fast, so they aren't like for like with a nonmetal's. It can take up only the case's own few waters, which it shares with any second metal, so it may still have too few. The etchant is met in ammonium fluoride and buffered HF. Clusters and etchants are crossed systematically, so this needn't be a workable etch, and one step's rate isn't a film's etch rate.", "cluster_smiles": "[O]=[V]([OH])([OH])[O:2][V:1](=[O])([OH])[OH]", "etchant_smiles": "[F-:3]", "numbered_atoms": "1 is the centre, 2 leaves it, and 3 or an atom like it attacks. Protons on N, O, S and halogens are free to move, so the names are of the starting forms.", "total_charge": -1, "method": {"search": "A learned potential (OrbMol-v2), with a correction for the solvent that we fitted to DFT, searched at random for the complexes, intermediates and saddles, with protons passing directly or by way of the other molecules. It kept only paths on which the named etchant breaks the named bond, though a water may bind the centre too, and which leave the cluster's other bonds whole. So an attack by another of the molecules, on another bond or on a capping group may be faster. It also left out structures with a further bridge to a metal, which can be much lower. Most of that search ran on a quicker network that we taught to copy the potential, which then refined the lowest. A second search tried more of the waters on each metal, and other ways of sharing them and their protons, at the minima and saddles of the likelier paths, and a third did so again at those that then seemed to decide the barrier. DFT converged those that seemed clearly lower, and ωB97M-V chose among them. B3LYP-D4 binds each of a metal's ligands about 10 kJ/mol more weakly than ωB97M-V. That, and its liking for H₃O⁺, were then allowed for in choosing those forms, the paths and the side wells. All structures are closed shells, so no path by way of radicals, or of the solid's own electrons and holes, was searched.", "structures_and_vibrations": "B3LYP-D4 in PySCF, in a C-PCM continuum of water with SMD's radii (but at least 2 Å for metals), then converged the lowest candidates, followed each saddle downhill to both its ends by relaxations in short steps, and gave the vibrations, by differences of its forces. Its basis is def2-SVP on H to F, and def2-TZVP on heavier atoms without the main groups' f functions, with diffuse functions on N, chalcogens and halogens. Every structure, vibration and energy here is from DFT or beyond. ", "energies": "Final energies are single points by PySCF, in the def2-TZVPD basis with density fitting, in SMD's continuum of water at 25 °C, with SMD18's radii for Br and I and at least 2 Å for each metal. Elements past Kr have def2's scalar-relativistic core potentials, and there is no other relativity, no spin–orbit coupling and no counterpoise correction. The second continuum is C-PCM, with 1.2 times the van der Waals radii (1.32 Å for H, and at least 2.4 Å for metals) and no surface tensions. The values in a vacuum are on the same structures. There most ions with two or more negative charges don't bind their last electrons, which only the basis holds in. CCSD(T) is a composite estimate of its basis limit in a vacuum, with ωB97M-V's solvation energy added: Hartree–Fock in quadruple zeta, MP2's correlation extrapolated from triple and quadruple zeta (both by PySCF), and Psi4's DLPNO-CCSD(T) less its local MP2 in triple zeta, with its normal cut-offs, but for a tight one on pairs and looser ones on triples. The bases are jun-cc-pV(n+d)Z for H, B to F and Al to Cl, cc-pwCVnZ for the d block, and aug-cc-pwCVnZ less its highest diffuse shell for the heavier p block, with core potentials from Cu on. The d block's outer cores and the heavier p block's d shells are correlated, and other cores are frozen. On 14 small reactions of ours, the local approximation was 0.014 eV (0.6% of their mean size) from canonical CCSD(T) on average, and at most 0.04 eV (3%), and bound every complex a little too weakly.", "charges_and_bond_orders": "Charges, Wiberg's bond orders (both in intrinsic atomic orbitals) and frontier levels are ωB97M-V's in SMD. Atoms are numbered by their lines in that point's own structure, and angles are in degrees.", "free_energies": "A free energy adds to each method's energy the zero-point and thermal terms of a rigid rotor and harmonic oscillator, with Grimme's free-rotor entropy for soft modes, at 1 mol/L. Each state is the lowest arrangement that was found for it, with no symmetry number or entropy of conformers, so values are for one bond. Changes of conformer and of hydrogen bonds, the moves of protons away from an intermediate's centre or within the reactants' and products' complexes, and a metal's uptake of water are all taken to be fast.", "barriers_and_rates": "The barrier is the largest rise in free energy along the path, from the separate reactants, their complex, or any intermediate that is reached before that rise's top. B3LYP-D4, with estimated thermal terms, judges which minima off the path are so reached. But where such a minimum seemed deep enough to raise the barrier, and its way in lay within about 30 kJ/mol of that top, ωB97M-V at 25 °C settles it for all methods. Every method's barrier is along the path that is lowest by ωB97M-V, which needn't be its own lowest. Rates are Eyring's, with no tunnelling or recrossing. The continuum is that of pure water at 25 °C at every temperature, which is a rough stand-in for a hot or concentrated bath, and its own entropy is counted in the energy. Bringing molecules together costs a gas's entropy here, so a barrier from the separate reactants probably grows too fast with temperature, by roughly 15 kJ/mol in 100 K, and these rates give no reliable activation energy."}, "known_errors": "These calculations missed their check against measurements, in every method. On 31 measured rates of molecules in water, ωB97M-V's barriers are 13 kJ/mol (17%) off on average, which is over a hundredfold in rate. It orders 49 of 53 clearly different pairs of molecules' rates rightly, but its differences are about as far off as the measured ones are large. Against 19 etch rates of Si, Ge and their compounds, each taken as one site's barrier, it's 27 kJ/mol (30%) off, and orders only 16 of 21 clear pairs rightly, so it doesn't predict selectivities. Its 22 activation energies are 30 kJ/mol (51%) too low on average. No molecule tested an oxidation, fluoride's attack on Si, or any bond of Si or Ge but Si–O, and nothing tested HfO₂, ZrO₂, a low-k film or any III–V compound but AlN. For metals, ωB97M-V's barriers are 15 kJ/mol (29%) too low on average for eight exchanges on dissolved Al and Ga. Against nine etch rates of metals' oxides they are 44 (54%) too low, and order only 8 of 14 clear pairs rightly. In our own tests, three new searches in place of the one, with an earlier and less thorough way of following them up, moved 102 barriers by 4 kJ/mol (6%) on average, 13 of them by over 10, and by at most 26. Converging and vibrating the structures again in a triple-zeta basis on every atom moved 21 smaller cases' barriers by 1.2 kJ/mol (1.4%) on average, and by at most 4. The forces leave out the grid's response. Adding it, on a finer grid, moved 34 structures' free energies by 0.3 kJ/mol on average (0.4% of a typical barrier), and by at most 3.", "separate_reactants": {"about": "The zero of every level is the cluster alone at 1 mol/L, and the etchant together with its waters at 1 mol/L, each in the continuum. Its metal has taken up no more water there, so the other levels include any that it then binds.", "cluster": {"centre": "V6", "centre's_charge": 1.51, "centre's_neighbours": [{"atoms": "V6–O5", "group": "O(V), which leaves", "length_ang": 1.778, "bond_order": 0.85, "charge": -0.74, "hydrogen_bonds_accepted": 0}, {"atoms": "V6–O7", "group": "O", "length_ang": 1.576, "bond_order": 2.0, "charge": -0.51, "hydrogen_bonds_accepted": 0, "angle_from_the_leaving_atom": 110}, {"atoms": "V6–O8", "group": "OH", "length_ang": 1.769, "bond_order": 0.96, "charge": -0.75, "hydrogen_bonds_accepted": 0, "angle_from_the_leaving_atom": 109}, {"atoms": "V6–O9", "group": "OH", "length_ang": 1.768, "bond_order": 0.96, "charge": -0.75, "hydrogen_bonds_accepted": 0, "angle_from_the_leaving_atom": 109}], "highest_filled_eV": -11.368, "lowest_empty_eV": -0.835}, "etchant_with_its_waters": {"molecules": "F⁻ + 3 H₂O", "highest_filled_eV": -11.043, "imaginary_modes_counted_as_real_per_cm": ["44i"]}}, "mechanism": "binding first: the metal takes a new group, beside its waters or in place of one, and the bond breaks afterwards", "lowest_path_found": [{"point": "the reactants' complex", "molecules": "V₂H₃O₇⁻ + HF + 3 H₂O", "free_energy_at_25_C_kJ_per_mol": {"ωB97M-V": 1.5, "PBE0-D3(BJ)": -13.9, "r²SCAN-D4": -15.8, "LC-ωPBE-D3(BJ)": 3.8, "ωB97M-V in C-PCM": -8.7}, "energy_without_thermal_terms_by_ωB97M-V_kJ_per_mol": -78.0, "centre": "V6", "centre's_charge": 1.43, "centre's_neighbours": [{"atoms": "V6–O5", "group": "O(V), which leaves", "length_ang": 1.831, "bond_order": 0.68, "charge": -0.79, "hydrogen_bonds_accepted": 0}, {"atoms": "V6–O7", "group": "O", "length_ang": 1.618, "bond_order": 1.77, "charge": -0.68, "hydrogen_bonds_accepted": 0, "angle_from_the_leaving_atom": 109}, {"atoms": "V6–O8", "group": "OH", "length_ang": 1.823, "bond_order": 0.77, "charge": -0.81, "hydrogen_bonds_accepted": 1, "angle_from_the_leaving_atom": 109}, {"atoms": "V6–O9", "group": "O", "length_ang": 1.64, "bond_order": 1.61, "charge": -0.71, "hydrogen_bonds_accepted": 1, "angle_from_the_leaving_atom": 110}], "imaginary_modes_counted_as_real_per_cm": ["111i"]}, {"point": "saddle 1", "what": "Between the two ends of its descents, V6–F10 forms and H22 moves from F10 to O13.", "unstable_mode_per_cm": "178i", "that_mode_mostly_changes": ["F10–H22", "O13–H22", "V6–F10"], "free_energy_at_25_C_kJ_per_mol": {"ωB97M-V": 30.4, "PBE0-D3(BJ)": 21.1, "r²SCAN-D4": 6.6, "LC-ωPBE-D3(BJ)": 37.2, "ωB97M-V in C-PCM": 25.8}, "energy_without_thermal_terms_by_ωB97M-V_kJ_per_mol": -58.4, "centre": "V6", "centre's_charge": 1.49, "centre's_neighbours": [{"atoms": "V6–O5", "group": "O(V), which leaves", "length_ang": 1.778, "bond_order": 0.87, "charge": -0.79, "hydrogen_bonds_accepted": 0}, {"atoms": "V6–O7", "group": "O", "length_ang": 1.591, "bond_order": 1.95, "charge": -0.54, "hydrogen_bonds_accepted": 0, "angle_from_the_leaving_atom": 113}, {"atoms": "V6–O8", "group": "OH", "length_ang": 1.763, "bond_order": 1.05, "charge": -0.73, "hydrogen_bonds_accepted": 0, "angle_from_the_leaving_atom": 101}, {"atoms": "V6–O9", "group": "OH", "length_ang": 1.83, "bond_order": 0.77, "charge": -0.8, "hydrogen_bonds_accepted": 1, "angle_from_the_leaving_atom": 123}, {"atoms": "V6–F10", "group": "F", "length_ang": 2.344, "bond_order": 0.14, "charge": -0.63, "hydrogen_bonds_accepted": 1, "angle_from_the_leaving_atom": 80}], "other_changing_bonds": [{"atoms": "F10–H22", "length_ang": 1.183, "bond_order": 0.37}, {"atoms": "O13–H22", "length_ang": 1.171, "bond_order": 0.46}]}, {"point": "intermediate 1", "what": "an intermediate with the bond whole, and a new group other than water on the metal", "molecules": "V₂H₂O₆F⁻ + 4 H₂O", "free_energy_at_25_C_kJ_per_mol": {"ωB97M-V": -21.6, "PBE0-D3(BJ)": -30.1, "r²SCAN-D4": -35.1, "LC-ωPBE-D3(BJ)": -16.9, "ωB97M-V in C-PCM": -32.4}, "energy_without_thermal_terms_by_ωB97M-V_kJ_per_mol": -101.5, "centre": "V6", "centre's_charge": 1.47, "centre's_neighbours": [{"atoms": "V6–O5", "group": "O(V), which leaves", "length_ang": 1.806, "bond_order": 0.76, "charge": -0.79, "hydrogen_bonds_accepted": 0}, {"atoms": "V6–O7", "group": "O", "length_ang": 1.616, "bond_order": 1.77, "charge": -0.67, "hydrogen_bonds_accepted": 0, "angle_from_the_leaving_atom": 109}, {"atoms": "V6–O8", "group": "O", "length_ang": 1.629, "bond_order": 1.67, "charge": -0.69, "hydrogen_bonds_accepted": 1, "angle_from_the_leaving_atom": 110}, {"atoms": "V6–F10", "group": "F", "length_ang": 1.814, "bond_order": 0.59, "charge": -0.56, "hydrogen_bonds_accepted": 1, "angle_from_the_leaving_atom": 109}], "imaginary_modes_counted_as_real_per_cm": ["14i"]}, {"point": "saddle 2", "what": "Between the two ends of its descents, V6–O5 breaks.", "unstable_mode_per_cm": "18i", "that_mode_mostly_changes": ["O5–V6"], "free_energy_at_25_C_kJ_per_mol": {"ωB97M-V": 19.8, "PBE0-D3(BJ)": 26.9, "r²SCAN-D4": 18.5, "LC-ωPBE-D3(BJ)": 23.5, "ωB97M-V in C-PCM": 18.8}, "energy_without_thermal_terms_by_ωB97M-V_kJ_per_mol": -75.4, "centre": "V6", "centre's_charge": 1.44, "centre's_neighbours": [{"atoms": "V6–O5", "group": "O(V), which leaves", "length_ang": 3.336, "bond_order": 0, "charge": -0.7, "hydrogen_bonds_accepted": 0}, {"atoms": "V6–O7", "group": "O", "length_ang": 1.61, "bond_order": 1.84, "charge": -0.63, "hydrogen_bonds_accepted": 0, "angle_from_the_leaving_atom": 176}, {"atoms": "V6–O8", "group": "O", "length_ang": 1.618, "bond_order": 1.81, "charge": -0.64, "hydrogen_bonds_accepted": 0, "angle_from_the_leaving_atom": 75}, {"atoms": "V6–O9", "group": "OH₂", "length_ang": 2.157, "bond_order": 0.25, "charge": -0.75, "hydrogen_bonds_accepted": 0, "angle_from_the_leaving_atom": 71}, {"atoms": "V6–F10", "group": "F", "length_ang": 1.844, "bond_order": 0.56, "charge": -0.6, "hydrogen_bonds_accepted": 0, "angle_from_the_leaving_atom": 78}, {"atoms": "V6–O11", "group": "OH₂", "length_ang": 2.017, "bond_order": 0.38, "charge": -0.73, "hydrogen_bonds_accepted": 0, "angle_from_the_leaving_atom": 77}]}, {"point": "the products' complex", "molecules": "VH₃O₄ + VHO₃F⁻ + 3 H₂O", "free_energy_at_25_C_kJ_per_mol": {"ωB97M-V": 2.7, "PBE0-D3(BJ)": -7.2, "r²SCAN-D4": -15.5, "LC-ωPBE-D3(BJ)": 7.5, "ωB97M-V in C-PCM": -6.5}, "energy_without_thermal_terms_by_ωB97M-V_kJ_per_mol": -83.6, "centre": "V6", "centre's_charge": 1.5, "centre's_neighbours": [{"atoms": "V6–O5", "group": "OH(V), which leaves", "length_ang": 4.496, "bond_order": 0, "charge": -0.78, "hydrogen_bonds_accepted": 0}, {"atoms": "V6–O7", "group": "OH", "length_ang": 1.788, "bond_order": 0.87, "charge": -0.79, "hydrogen_bonds_accepted": 1}, {"atoms": "V6–O8", "group": "O", "length_ang": 1.648, "bond_order": 1.53, "charge": -0.7, "hydrogen_bonds_accepted": 2}, {"atoms": "V6–O9", "group": "O", "length_ang": 1.62, "bond_order": 1.71, "charge": -0.66, "hydrogen_bonds_accepted": 1}, {"atoms": "V6–F10", "group": "F", "length_ang": 1.793, "bond_order": 0.65, "charge": -0.55, "hydrogen_bonds_accepted": 0}]}], "barrier": {"at_25_C_kJ_per_mol": {"ωB97M-V": 41.3, "PBE0-D3(BJ)": 57.0, "r²SCAN-D4": 53.6, "LC-ωPBE-D3(BJ)": 40.5, "ωB97M-V in C-PCM": 51.2}, "range_over_the_methods_kJ_per_mol": 16.5, "that_range_as_percent_of_ωB97M-V's_barrier": 40, "by_ωB97M-V_it_runs": "from intermediate 1 to saddle 2", "its_parts_by_ωB97M-V_kJ_per_mol": {"energy_in_a_vacuum": 103.6, "the_continuum": -77.5, "zero_point_energy": 7.0, "thermal_enthalpy": -5.0, "minus_T_times_entropy": 13.3}, "the_same_rise_by_the_structures'_B3LYP-D4_kJ_per_mol": 51.2}, "rates": [{"celsius": 25, "barrier_by_ωB97M-V_kJ_per_mol": 41.3, "log10_of_the_rate_per_second_with_1_mol_per_L_of_etchant": {"ωB97M-V": 5.6, "PBE0-D3(BJ)": 2.8, "r²SCAN-D4": 3.4, "LC-ωPBE-D3(BJ)": 5.7, "ωB97M-V in C-PCM": 3.8}}, {"celsius": 80, "barrier_by_ωB97M-V_kJ_per_mol": 44.7, "log10_of_the_rate_per_second_with_1_mol_per_L_of_etchant": {"ωB97M-V": 6.3, "PBE0-D3(BJ)": 4.1, "r²SCAN-D4": 4.6, "LC-ωPBE-D3(BJ)": 5.2, "ωB97M-V in C-PCM": 5.0}}], "another_path": {"mechanism": "binding first: the metal takes a new group, beside its waters or in place of one, and the bond breaks afterwards", "points": ["the reactants' complex", "saddle 1", "intermediate 1", {"point": "saddle 3", "what": "Between the two ends of its descents, H17 moves from O13 to O9 and H23 moves from O9 to O5.", "unstable_mode_per_cm": "368i", "that_mode_mostly_changes": ["O9–H23", "O5–H23"], "free_energy_at_25_C_kJ_per_mol": {"ωB97M-V": 3.0, "PBE0-D3(BJ)": -4.5, "r²SCAN-D4": -6.5, "LC-ωPBE-D3(BJ)": 1.7, "ωB97M-V in C-PCM": 4.1}, "energy_without_thermal_terms_by_ωB97M-V_kJ_per_mol": -76.6, "note": "By ωB97M-V, with the thermal terms, it lies under a neighbouring minimum, and so is no barrier from that side.", "centre": "V6", "centre's_charge": 1.47, "centre's_neighbours": [{"atoms": "V6–O5", "group": "OH(V), which leaves", "length_ang": 1.855, "bond_order": 0.64, "charge": -0.81, "hydrogen_bonds_accepted": 0}, {"atoms": "V6–O7", "group": "O", "length_ang": 1.62, "bond_order": 1.73, "charge": -0.65, "hydrogen_bonds_accepted": 1, "angle_from_the_leaving_atom": 109}, {"atoms": "V6–O8", "group": "O", "length_ang": 1.609, "bond_order": 1.81, "charge": -0.64, "hydrogen_bonds_accepted": 0, "angle_from_the_leaving_atom": 110}, {"atoms": "V6–F10", "group": "F", "length_ang": 1.806, "bond_order": 0.6, "charge": -0.56, "hydrogen_bonds_accepted": 1, "angle_from_the_leaving_atom": 108}], "other_changing_bonds": [{"atoms": "O5–H23", "length_ang": 1.143, "bond_order": 0.48}, {"atoms": "O9–H23", "length_ang": 1.285, "bond_order": 0.34}]}, {"point": "intermediate 2", "what": "an intermediate with the bond whole, and a new group other than water on the metal", "molecules": "V₂H₂O₆F⁻ + 4 H₂O", "free_energy_at_25_C_kJ_per_mol": {"ωB97M-V": 3.8, "PBE0-D3(BJ)": -1.7, "r²SCAN-D4": -2.2, "LC-ωPBE-D3(BJ)": 3.1, "ωB97M-V in C-PCM": -0.7}, "energy_without_thermal_terms_by_ωB97M-V_kJ_per_mol": -79.9, "centre": "V6", "centre's_charge": 1.48, "centre's_neighbours": [{"atoms": "V6–O5", "group": "OH(V), which leaves", "length_ang": 1.879, "bond_order": 0.58, "charge": -0.8, "hydrogen_bonds_accepted": 0}, {"atoms": "V6–O7", "group": "O", "length_ang": 1.618, "bond_order": 1.74, "charge": -0.66, "hydrogen_bonds_accepted": 1, "angle_from_the_leaving_atom": 107}, {"atoms": "V6–O8", "group": "O", "length_ang": 1.608, "bond_order": 1.82, "charge": -0.64, "hydrogen_bonds_accepted": 0, "angle_from_the_leaving_atom": 108}, {"atoms": "V6–F10", "group": "F", "length_ang": 1.79, "bond_order": 0.65, "charge": -0.55, "hydrogen_bonds_accepted": 0, "angle_from_the_leaving_atom": 111}]}, {"point": "saddle 4", "what": "Between the two ends of its descents, V6–O5 breaks.", "unstable_mode_per_cm": "38i", "that_mode_mostly_changes": ["O5–V6"], "free_energy_at_25_C_kJ_per_mol": {"ωB97M-V": 20.1, "PBE0-D3(BJ)": 25.8, "r²SCAN-D4": 11.7, "LC-ωPBE-D3(BJ)": 27.9, "ωB97M-V in C-PCM": 14.0}, "energy_without_thermal_terms_by_ωB97M-V_kJ_per_mol": -73.5, "centre": "V6", "centre's_charge": 1.45, "centre's_neighbours": [{"atoms": "V6–O5", "group": "OH(V), which leaves", "length_ang": 3.024, "bond_order": 0.04, "charge": -0.82, "hydrogen_bonds_accepted": 0}, {"atoms": "V6–O7", "group": "O", "length_ang": 1.603, "bond_order": 1.9, "charge": -0.58, "hydrogen_bonds_accepted": 0, "angle_from_the_leaving_atom": 173}, {"atoms": "V6–O8", "group": "O", "length_ang": 1.629, "bond_order": 1.74, "charge": -0.63, "hydrogen_bonds_accepted": 1, "angle_from_the_leaving_atom": 80}, {"atoms": "V6–O9", "group": "OH₂", "length_ang": 2.172, "bond_order": 0.24, "charge": -0.75, "hydrogen_bonds_accepted": 0, "angle_from_the_leaving_atom": 74}, {"atoms": "V6–F10", "group": "F", "length_ang": 1.828, "bond_order": 0.59, "charge": -0.59, "hydrogen_bonds_accepted": 0, "angle_from_the_leaving_atom": 77}, {"atoms": "V6–O12", "group": "OH₂", "length_ang": 2.039, "bond_order": 0.36, "charge": -0.71, "hydrogen_bonds_accepted": 0, "angle_from_the_leaving_atom": 77}]}, "the products' complex"], "barrier_at_25_C_kJ_per_mol": {"ωB97M-V": 41.7, "PBE0-D3(BJ)": 56.0, "r²SCAN-D4": 46.9, "LC-ωPBE-D3(BJ)": 44.8, "ωB97M-V in C-PCM": 46.4}}, "net_reaction": {"about": "That bond's reaction with the neutral reagent, between separate molecules in the continuum with no explicit water, each at 1 mol/L but for water, which is pure. Against eight measured equilibria, ωB97M-V's net reactions are 28 kJ/mol (109%) too favourable for the four in which HF replaces a borate's OH, and 6 (47%) off on average for the rest. Against the NBS tables (Wagman et al., J. Phys. Chem. Ref. Data 11, Suppl. 2, 1982), ωB97M-V in SMD hydrates a lone HF 14 kJ/mol (43%) too weakly, and a water 4 kJ/mol (16%) too strongly, which by itself makes the side with HF too high.", "smiles": "F + [O]=[V]([OH])([OH])[O][V](=[O])([OH])[OH] >> [O]=[V]([OH])([OH])[F] + [O]=[V]([OH])([OH])[OH]", "free_energy_at_25_C_kJ_per_mol": {"ωB97M-V": -22.8, "PBE0-D3(BJ)": -17.9, "r²SCAN-D4": -22.4, "LC-ωPBE-D3(BJ)": -24.2, "CCSD(T)": -8.3, "ωB97M-V in C-PCM": -19.0}, "energy_without_thermal_terms_by_ωB97M-V_kJ_per_mol": -16.4}, "starts_in_the_search": 9615, "doubts": ["Some of these results are doubtful; see the notes after them."], "series": ["MO(OH)₂–OMO(OH)₂, in which what changes is the element M", "VO(OH)₂–OVO(OH)₂ with each etchant"], "structures_ang": {"the separate cluster": ["O -1.266 1.281 -1.543", "V -0.369 1.630 -0.294", "O 0.998 2.633 -0.795", "O -1.322 2.503 0.913", "O 0.250 0.132 0.435", "V 0.358 -1.636 0.282", "O -0.297 -2.088 -1.078", "O 2.061 -2.111 0.323", "O -0.491 -2.387 1.640", "H 1.143 2.862 -1.730", "H -2.273 2.673 0.785", "H 2.484 -2.547 -0.438", "H -1.276 -2.946 1.501"], "the reactants' complex": ["O -0.877 1.044 -1.119", "V -0.057 -0.452 -1.609", "O -0.525 -0.860 -3.078", "O 1.683 -0.200 -1.640", "O -0.447 -1.721 -0.468", "V -0.312 -2.251 1.279", "O -0.958 -3.725 1.443", "O 1.447 -2.262 1.758", "O -1.098 -1.180 2.241", "F 1.503 2.018 2.012", "O -0.765 1.426 1.568", "O 2.769 -0.055 0.735", "O -2.650 2.270 -2.658", "H -0.900 0.490 1.875", "H 2.122 -0.095 -0.726", "H 1.928 -3.104 1.696", "H 0.500 1.763 1.823", "H -2.283 2.462 -3.536", "H -0.858 1.373 0.583", "H 2.382 0.710 1.213", "H -1.549 1.497 -1.714", "H 2.362 -0.847 1.157", "H -3.416 1.699 -2.834"], "saddle 1": ["O 1.505 0.673 -1.300", "V 1.446 -0.943 -0.980", "O 1.905 -1.795 -2.276", "O 2.542 -1.276 0.451", "O -0.235 -1.409 -0.517", "V -1.817 -0.760 -0.030", "O -2.883 -1.898 0.288", "O -2.383 -0.108 -1.567", "O -1.993 0.782 0.938", "F -0.965 -1.335 2.076", "O 0.559 1.943 1.036", "O -0.711 1.713 -2.542", "O 1.084 -0.234 2.439", "H -0.604 1.671 -3.505", "H 3.003 -2.130 0.494", "H -1.777 0.587 -1.975", "H -2.136 0.630 1.887", "H 0.953 1.630 0.191", "H -0.389 1.696 0.950", "H 0.146 1.389 -2.172", "H 0.944 0.663 1.996", "H 0.069 -0.796 2.279", "H 1.736 -0.693 1.840"], "intermediate 1": ["O -2.165 1.560 -1.148", "V -0.155 -1.323 0.044", "O 0.789 -2.265 1.173", "O -0.625 0.037 0.741", "O 0.841 -0.908 -1.367", "V 1.514 0.608 -2.080", "O 2.580 0.228 -3.234", "O 2.259 1.486 -0.928", "O 2.411 1.441 1.841", "F 0.151 1.565 -2.799", "O 1.912 -0.922 3.100", "O -1.553 -2.231 -0.502", "O -3.602 -0.783 -1.308", "H -2.394 -1.729 -0.754", "H -4.337 -0.704 -0.681", "H -1.488 1.629 -1.848", "H 1.784 2.121 2.133", "H 1.294 -0.731 3.823", "H 2.080 -0.046 2.661", "H -3.165 0.106 -1.311", "H 1.203 -1.787 1.971", "H -1.660 1.215 -0.385", "H 2.327 1.431 0.859"], "saddle 2": ["O 1.018 1.690 1.848", "V -0.353 2.081 0.701", "O -0.828 3.621 0.850", "O 0.190 1.750 -1.045", "O -1.579 1.067 1.031", "V -1.527 -1.949 -0.394", "O -1.431 -3.369 -1.146", "O -1.799 -2.227 1.176", "O -1.038 -0.463 -1.880", "F -3.198 -1.334 -0.874", "O 0.425 -1.609 -0.016", "O 2.179 -0.129 -1.346", "O 1.189 -0.945 2.407", "H 0.276 2.503 -1.652", "H 1.166 0.041 2.319", "H 2.284 -0.321 -2.290", "H -1.858 -0.185 -2.318", "H 0.682 -1.391 0.932", "H 1.060 -1.121 -0.614", "H 1.607 2.400 2.151", "H 1.597 0.665 -1.307", "H -0.579 0.380 -1.606", "H 0.517 -1.157 3.073"], "the products' complex": ["O 1.188 2.098 -0.854", "V 1.607 0.565 -1.685", "O 2.597 0.891 -2.891", "O 2.412 -0.495 -0.536", "O 0.181 -0.192 -2.361", "V -0.051 0.329 2.099", "O -1.542 0.394 1.114", "O 0.858 -0.955 1.608", "O 0.781 1.693 1.833", "F -0.462 0.172 3.837", "O -1.680 2.368 -0.680", "O 0.106 -3.295 0.350", "O -1.545 -1.474 -0.913", "H -1.675 1.189 0.518", "H -1.648 -0.861 -0.148", "H 0.400 -2.544 0.915", "H -0.337 -3.909 0.956", "H -1.868 3.255 -0.337", "H -0.730 2.386 -0.919", "H -0.503 -0.679 -1.774", "H 1.874 -0.730 0.279", "H 1.070 2.022 0.129", "H -1.033 -2.229 -0.538"], "saddle 3": ["O -2.003 0.519 -2.568", "V -1.320 -0.372 -1.397", "O -1.367 -1.949 -1.764", "O -2.125 -0.092 0.195", "O 0.499 0.144 -1.192", "V 1.183 1.722 -0.496", "O 0.122 2.919 -0.756", "O 2.581 2.066 -1.215", "O 2.009 -1.754 -1.149", "F 1.439 1.483 1.276", "O -0.223 -0.690 2.152", "O -2.421 2.592 0.450", "O 1.231 -2.764 1.141", "H -2.371 2.920 1.361", "H 0.636 -3.521 1.021", "H 2.928 -1.455 -1.058", "H 1.763 -2.198 -0.273", "H -0.948 -0.519 1.508", "H 0.380 0.064 2.026", "H -2.352 0.865 0.353", "H -1.542 2.792 0.061", "H 0.665 -2.043 1.528", "H 1.236 -0.728 -1.204"], "intermediate 2": ["O -2.308 1.595 -2.075", "V -1.500 0.597 -1.101", "O -1.621 -0.936 -1.632", "O -2.104 0.688 0.606", "O 0.347 1.058 -1.099", "V 1.148 2.619 -0.426", "O 1.919 2.218 0.939", "O -0.030 3.658 -0.081", "O 1.876 -0.880 -0.985", "F 2.288 3.322 -1.614", "O 0.127 0.395 2.362", "O -1.305 -3.007 0.203", "O 1.036 -1.981 1.262", "H -1.184 -3.831 -0.294", "H 0.208 -2.417 0.946", "H 1.605 -1.359 -0.140", "H 1.708 -1.502 -1.709", "H -0.669 0.520 1.801", "H 0.770 1.040 2.009", "H -2.600 1.482 0.867", "H -1.443 -2.314 -0.483", "H 0.724 -1.164 1.722", "H 1.008 0.201 -1.078"], "saddle 4": ["O 0.900 0.533 2.453", "V 0.065 1.597 1.510", "O -0.915 2.679 2.594", "O 1.073 2.478 0.579", "O -1.019 0.619 0.459", "V -0.349 -2.236 -0.283", "O 0.109 -3.755 -0.510", "O -0.876 -1.680 -1.721", "O 0.377 -1.962 1.745", "F -1.935 -2.389 0.612", "O -1.152 0.940 -2.284", "O 1.431 -1.277 -0.548", "O 1.557 1.016 -1.750", "H -1.091 3.582 2.283", "H 0.659 1.104 -2.140", "H 1.471 -0.381 -1.035", "H 0.577 -1.029 2.048", "H -1.849 1.241 -2.886", "H -1.195 -0.047 -2.264", "H -1.151 0.896 -0.477", "H 2.043 -1.234 0.202", "H -0.258 -2.318 2.388", "H 1.525 1.622 -0.975"]}, "notes_on_the_results": {"doubts": ["For the reactants' complex: a further imaginary mode of 111i cm⁻¹ remained, though it was pushed along that mode and relaxed again.", "For saddle 2: the surface is so flat that the vibrations don't confirm it as a saddle.", "For the separate cluster: CCSD's T1 diagnostic is large, at 0.034, so CCSD(T) is less sure than usual."]}, "run_times": ["search by a learned potential (OrbMol-v2) plus a model of solvation, 6 runs (10 to 23 atoms): 97 to 1,853 s each on 16 vCPUs (AMD EPYC, Intel Xeon).", "convergence of saddles, with the descents to their ends, by B3LYP-D4 in C-PCM water, in PySCF, 7 runs (23 atoms): 276 to 994 s each on 8 vCPUs (AMD EPYC, Intel Xeon).", "relaxation of the lowest candidates by B3LYP-D4 in C-PCM water, in PySCF, 15 runs (13 to 23 atoms): 67 to 744 s each on 8 vCPUs (AMD EPYC, Intel Xeon).", "vibrations by B3LYP-D4 in C-PCM water, in PySCF, 14 runs (13 to 23 atoms): 172 to 1,949 s each on 16 vCPUs (AMD EPYC, Intel Xeon).", "def2-TZVPD single points in PySCF, in four functionals in SMD water, and in ωB97M-V also in C-PCM and a vacuum, 17 runs (23 atoms): 741 to 1,193 s each on 8 vCPUs (AMD EPYC, Intel Xeon).", "relaxation of the lowest candidates by B3LYP-D4 in C-PCM water, in PySCF, 4 runs (2 to 10 atoms): 12 to 149 s each on 4 vCPUs (AMD EPYC, Intel Xeon).", "vibrations by B3LYP-D4 in C-PCM water, in PySCF, 4 runs (2 to 10 atoms): 7 to 94 s each on 4 vCPUs (AMD EPYC, Intel Xeon).", "search by a learned potential (OrbMol-v2) plus a model of solvation, 3 runs (2 to 8 atoms): 11 to 124 s each on 4 vCPUs (AMD EPYC).", "def2-TZVPD single points in PySCF, in four functionals in SMD water, and in ωB97M-V also in C-PCM and a vacuum, 5 runs (2 to 13 atoms): 11 to 550 s each on 4 vCPUs (AMD EPYC, Intel Xeon)."]}